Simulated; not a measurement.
{"formula": "BaSr2SnS4", "space_group": "Imma", "property": "band gap under pressure", "method": {"name": "r²SCAN+rVV10, from cells of slightly less and more volume with the shape and atoms relaxed, at 0 K", "program": "dft", "known_error": "In our tests of r²SCAN on nine mostly stiff crystals without moments, the gap's dE/d ln V was on average 1.0 eV from the measured one and its dE/dP 7 meV per GPa, though a soft crystal's error per GPa can be many times that."}, "notes": ["The slopes leave out spin–orbit coupling, which can change them.", "The remaining notes are on the crystal's structure and ground state.", "The gap in r²SCAN+rVV10 is typically 20 to 30% too narrow, by our tests."], "caution": "Some of these results are doubtful; see the notes after them.", "values": {"gap_slope_with_pressure_meV_per_GPa": -89.5, "gap_slope_with_log_volume_eV": 4.8, "least_direct_gap_slope_with_log_volume_eV": 0.52, "hydrostatic_bulk_modulus_GPa": 53.6}, "structure": {"cell": {"a": 8.586, "b": 8.603, "c": 12.142}, "sites": [["Ba", "4c", 0.25, 0.25, 0.25], ["Sr", "4a", 0, 0, 0], ["Sr", "4d", 0.25, 0.25, 0.75], ["Sn", "4b", 0, 0, 0.5], ["S", "8h", 0, 0.0102, 0.7491], ["S", "8i", 0.2484, 0.25, 0.505]], "relaxed_in": "r²SCAN+rVV10", "starting_structure": "a calculated one from the Alexandria database"}, "ground_state": {"method": "r²SCAN+rVV10", "program": "dft", "energy_above_hull_meV_per_atom": 86, "band_gap_eV": 2.23, "band_gap_with_spin_orbit_eV": 2.23, "magnetic_order": "none"}, "notes_on_the_results": {"notes": ["With 2% less and more volume (steps of 0.02 in ln V), and the shape and atoms relaxed, the pressure changes by +1.12 and −1.03 GPa, which is a bulk modulus of 53.6 GPa. Each 1% of volume changes a by 0.33%, b by 0.33% and c by 0.34%.", "The r²SCAN+rVV10 gap changes by −98 meV when squeezed and by +94 meV when stretched, so dE/d ln V is 4.80 eV and dE/dP is −89.5 meV per GPa.", "The least direct gap changes by −12 meV when squeezed and by +8 meV when stretched, so its dE/d ln V is 0.52 eV and its dE/dP is −9.7 meV per GPa.", "A slope of under 1 eV in the volume is within the method's error, so even its sign is unsure."]}, "run_times": {"this_property": ["r²SCAN+rVV10 relaxation in a fixed cell, 6 runs (16 atoms, 108 k-points): from 12 s (1 step) to 17 s (3 steps) on 16 vCPUs (AMD EPYC), summing to 87 s.", "r²SCAN+rVV10 single point with band energies, 3 runs (16 atoms, 3×3×3 k-mesh, bands at 25 k-points): 8 to 9 s each on 16 vCPUs (AMD EPYC), summing to 25 s.", "Together these used 30 vCPU-minutes."]}}